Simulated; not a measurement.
{"property": "capture of carriers at a defect's level", "host": "monoclinic ZrO₂", "formula": "ZrO2", "space_group": "P2_1/c", "defect": "an interstitial C", "symbol": "C_i", "level": "(-3/-4)", "method": "Every value is calculated by DFT, and not measured, in our plane-wave PAW DFT code. Each is under its method's name: the screened hybrid HSE06; DD-r²SCAN, which is r²SCAN with a share of 1/ε∞ = 0.206 of unscreened exact exchange; the middle-range hybrid HISS; or plain r²SCAN, whose gap is too narrow. The cell has 144 sites, on r²SCAN's lattice, with one mean-value k-point and smooth cutoffs centred on 510 eV (HSE06 and HISS) and 540 eV (DD-r²SCAN and r²SCAN). Each charge's start came from a search of many sites, shapes and spins in r²SCAN and HSE06. HSE06 relaxed those starts. To find two states that a downhill path joins, one charge's structure is then given the other charge and relaxed. Each method relaxed both states at those spins, and followed each along the line through the minima, with closed shells kept unpolarised. Lower electronic states were searched for at both minima's structures, and not at the other points. The points take a looser SCF tolerance than the default, which moved a test's energy by under 0.2 meV. Where the carrier leaves its orbital on the defect, the difference of the two curves is extended as a straight line. Levels have Kumagai and Oba's correction (Phys. Rev. B 89, 195205), and count from that method's own band edges. The ions beyond the cell are added, as a second vibration that a point charge displaces, to the relaxation energies, Huang–Rhys factors, light, barriers and cross-sections. Cross-sections follow Alkauskas, Yan and Van de Walle (Phys. Rev. B 90, 075202), on each method's anharmonic curves. All take HSE06's electron–phonon coupling with the bands within 26 meV of the edge, uncorrected for the cell's charge, and a point charge's Sommerfeld factor at HSE06's harmonic mean mass. That analysis is by our own code. There is no spin–orbit coupling, dispersion term, vibrational entropy or narrowing of the gap by vibrations.", "lab_check": {"result": "This kind missed most of the marks that were set before it was compared with measurements. Only its levels passed. The figures are HSE06's, mostly for Si, Ge and GaN, and no gate oxide or silicon nitride was checked.", "levels": "Passed in HSE06 and DD-r²SCAN, and missed in the other two. 55 of 57 were found, and missed by 0.13 eV on average (10% of the gap), and by up to 0.67. DD-r²SCAN's missed by 0.13, HISS's by 0.18 and r²SCAN's by 0.28. Differences within a host missed by 0.14 eV, which is 90% of their mean size, though those over 0.2 eV had the right sign in 93% of pairs. The only three in oxides (Ga₂O₃ and ZnO) were all about 0.4 eV too shallow (34 to 71% of their depth). HSE06's gaps of GaN and AlN are 8% too narrow, and the other hybrids' 5 to 16% too wide. Oxides' gaps may be further off.", "relaxation_energies": "Missed. 20 were too large by 0.17 eV on average (53% of the measured mean), as an offset and not a factor, and the other hybrids' were larger still. In GaN about 0.07 eV of that comes from how the measured ones are defined. Changes within a host were good to 28%, and those over 0.1 eV had the right sign in 96% of pairs. Ten phonon energies were 37% too low, largely as they leave out the ions beyond the cell.", "light": "Missed. All 16 energies were too low, by 0.45 eV on average (17%; DD-r²SCAN's missed by 12% and HISS's by 11%) and by up to 1.3 in ZnO, though changes over 0.2 eV within a host all had the right sign. Ten widths in GaN were within 11% on average, but their order was unreliable.", "cross_sections": "Missed badly. 30 of 44 got a value. The 16 that release under three times their relaxation energy were off by a median factor of 10, and by up to 10⁵. The other 14 were off by a median factor of about 6,000, and by up to 10¹⁰ or more, nearly all too low, as were all 7 at attractive centres.", "barriers": "Missed. The cross-sections' own had a value for only 11, which missed by 0.02 eV on average, or as much as their size. Of the 16 classical barriers on the curves, 8 were under 0.1 eV, and the rest were 0.12 to 2.3 eV. So a high barrier or a small cross-section here doesn't show that the real capture is slow."}, "known_error": "A random sample, of 69 levels of 25 defects, was repeated in HSE06 in a cell about twice as large, at one k-point. In gaps over 2 eV the levels moved by 0.3% of the gap on average, the relaxation energies by 1.5% of their mean and the barriers by 5% of theirs. In narrower gaps those were 1.3%, 7% and 27%, the last mostly in a few cases. Cross-sections typically moved under twofold, but at worst by over 10⁵ (in Ge). By the later, fuller set of those repeats, about one in nine distances between the minima, and one in seven Huang–Rhys factors, moved by 10% or more. Searching 26 crossings in all coordinates changed their barriers by about 20% of their mean, and lowered 5 by over 0.1 eV. In a small cell, VASP's HSE06 repeated 172 sums of the two relaxation energies to 0.3% of their mean in the wider gaps, and to 0.5% in the narrower. In one more it ended in another electronic state, and was 55% higher. A barrier that rests on an extended curve is rough. Searching 47 defects again, with three times the random moves, found a state that was over 0.1 eV lower at 5 of their 154 stable charges (3%), all in oxides.", "definitions": "Q is the mass-weighted distance along the straight line from the higher charge's minimum (x = 0) to the lower's (x = 1). A charge's relaxation energy is its energy at the other's structure above its own minimum. Its phonon energy is from the cell's curvature along Q about that minimum, and its Huang–Rhys factor counts the phonons in its relaxation. A barrier on the curves is the least classical energy at which the two states meet, with the carrier at its band's edge. Tunnelling or a crossing off the line can make a real activation energy far lower, and a repulsive centre's field adds to it. Marcus's is (released − λ)²/4λ, for the mean relaxation energy λ, where the two are within twofold. A capture is inverted if it releases more than the final charge's relaxation energy. Light's energies are vertical ones, between the level and that band's edge. They're given where they lie in the gap and both charges keep the carrier on the defect, and don't show that it glows. A width is at half height, for a Gaussian. It takes one vibration along the line for all those in the cell, and so is narrower than they would give wherever soft and stiff ones both take part. A cross-section is for direct capture by many phonons alone, into one final structure, and is the coefficient over √(3kT/m), with the density-of-states mass. It leaves out capture through excited or hydrogen-like states, other vibrations, Auger capture and light, so a real one can be far larger. The carrier is taken to be in its band, though many oxides trap holes by themselves. A host's atom between the sites, with an empty site beside it, has sometimes just swung aside by about 1 Å, with its bonds whole. A small v is a vacancy.", "notes_with_values_in_HSE06_unless_they_name_another_method": ["In this host HSE06 traps a hole with no defect, about 0.18 eV from its band's edge. So a defect binds one only by as much as its level is deeper than that.", "Some of these results are doubtful; see the notes after them."], "band_gap_eV": {"HSE06": 5.29, "DD-r²SCAN": 6.01, "HISS": 6.14, "r²SCAN": 4.15}, "level_above_valence_band_eV": {"HSE06": 4.24, "DD-r²SCAN": 4.74, "HISS": 5.0, "r²SCAN": 3.53}, "distance_between_the_minima_u½Å": {"HSE06": 5.89, "DD-r²SCAN": 5.73, "HISS": 5.88, "r²SCAN": 5.06}, "longest_move_of_an_atom_Å": {"HSE06": 0.47, "DD-r²SCAN": 0.46, "HISS": 0.47, "r²SCAN": 0.39}, "part_of_each_relaxation_energy_from_ions_beyond_the_cell_eV": 0.27, "states": [{"charge": -3, "net_spin_μB": 1, "structure_in_HSE06": "One O lies between the sites, with 4 Zr at 2.13 to 2.43 Å, 1 C at 2.23 Å and 3 O at 2.35 to 2.61 Å. One C lies between the sites, with 5 Zr at 2.14 to 2.76 Å and 7 O at 2.23 to 2.76 Å. A 3-fold site of O is empty, 1.15 Å from the O and 1.09 Å from the C. Those two atoms are 2.23 Å apart. Only an atom's twelve nearest neighbours are counted, and others may be as near as the last.", "relaxation_energy_eV": {"HSE06": 1.49, "DD-r²SCAN": 1.51, "HISS": 1.6, "r²SCAN": 1.31}, "phonon_energy_meV": {"HSE06": 22, "DD-r²SCAN": 22, "HISS": 23, "r²SCAN": 22}, "Huang_Rhys_factor": {"HSE06": 59.0, "DD-r²SCAN": 59.0, "HISS": 61.0, "r²SCAN": 52.0}}, {"charge": -4, "net_spin_μB": 0, "structure_in_HSE06": "One O lies between the sites, with 4 Zr at 2.09 to 2.35 Å, 3 O at 2.34 to 2.61 Å and 1 C at 2.51 Å. One C lies between the sites, with 6 Zr at 2.15 to 2.69 Å and 6 O at 2.51 to 2.78 Å. A 3-fold site of O is empty, 1.18 Å from the O and 1.33 Å from the C. Those two atoms are 2.51 Å apart. Only an atom's twelve nearest neighbours are counted, and others may be as near as the last.", "relaxation_energy_eV": {"HSE06": 1.21, "DD-r²SCAN": 1.2, "HISS": 1.27, "r²SCAN": 1.06}, "phonon_energy_meV": {"HSE06": 20, "DD-r²SCAN": 20, "HISS": 21, "r²SCAN": 20}, "Huang_Rhys_factor": {"HSE06": 50.0, "DD-r²SCAN": 49.0, "HISS": 51.0, "r²SCAN": 43.0}}], "electron_capture": {"reaction": "C_i(-3) + e⁻ → C_i(-4)", "centre": "repulsive", "energy_released_eV": {"HSE06": 1.05, "DD-r²SCAN": 1.27, "HISS": 1.13, "r²SCAN": 0.62}, "barrier_on_the_curves_eV": {"HSE06": 0.01, "DD-r²SCAN": 0.0, "HISS": 0.01, "r²SCAN": 0.07}, "Marcus's_barrier_eV": {"HSE06": 0.02, "DD-r²SCAN": 0.0, "HISS": 0.02, "r²SCAN": 0.07}, "emitted_light_eV": {"DD-r²SCAN": 0.07}, "absorbed_light_that_frees_the_carrier_eV": {"HSE06": 2.54, "DD-r²SCAN": 2.78, "HISS": 2.73, "r²SCAN": 1.94}, "doubts_on_the_cross_section": "A point charge overstates the repulsion of so heavy or weakly screened a carrier.", "direct_multiphonon_cross_section_at_300_K_cm²": {"HSE06": 1.6e-19, "DD-r²SCAN": 1.8e-19, "HISS": 1.6e-19, "r²SCAN": 1.3e-20}, "its_range_among_the_hybrids_in_decades": 0.1, "in_HSE06": {"coupling_eV_per_u½Å": 0.011, "coupling_taken_at": "C_i(-4)", "Sommerfeld_factor_at_300_K": 9.5e-06, "coefficient_at_300_K_cm³_per_s": 1e-12, "cross_section_cm²": {"150 K": 5.3e-21, "450 K": 7.1e-19}, "its_activation_energy_near_300_K_eV": 0.11}}, "hole_capture": {"reaction": "C_i(-4) + h⁺ → C_i(-3)", "centre": "attractive", "energy_released_eV": {"HSE06": 4.24, "DD-r²SCAN": 4.74, "HISS": 5.0, "r²SCAN": 3.53}, "barrier_rests_on_an_extended_curve_in": "DD-r²SCAN, HISS and r²SCAN", "barrier_on_the_curves_eV": {"HSE06": "not found, as too few points count", "DD-r²SCAN": "over 2.5", "HISS": "over 2.5"}, "Marcus's_barrier_eV": {"HSE06": 1.55, "DD-r²SCAN": 2.11, "HISS": 2.22, "r²SCAN": 1.16}, "emitted_light_eV": {"HSE06": 2.75, "DD-r²SCAN": 3.23, "HISS": 3.4, "r²SCAN": 2.22}, "its_width_at_0_K_eV": {"HSE06": 0.45, "DD-r²SCAN": 0.46, "HISS": 0.46, "r²SCAN": 0.46}, "absorbed_light_that_frees_the_carrier_eV": {"DD-r²SCAN": 5.94}, "doubts_on_the_cross_section": "An attractive centre often captures much faster through its hydrogen-like states.", "direct_multiphonon_cross_section_at_300_K_cm²": {"DD-r²SCAN": "under 1e-24", "HISS": "under 1e-24", "r²SCAN": "under 1e-24"}, "in_HSE06": {"coupling_eV_per_u½Å": 0.0056, "coupling_taken_at": "C_i(-3)", "Sommerfeld_factor_at_300_K": 52.0}}, "agreement_between_methods": {"the_level_lies": {"in the gap's upper half": "HSE06, DD-r²SCAN, HISS and r²SCAN"}, "the_lower_barrier_on_the_curves_is": {"the electron's": "DD-r²SCAN, HISS and r²SCAN"}, "the_electron's_capture_is": {"not inverted": "HSE06, HISS and r²SCAN", "inverted": "DD-r²SCAN"}, "the_hole's_capture_is": {"inverted": "HSE06, DD-r²SCAN, HISS and r²SCAN"}, "range_of_λ_among_the_hybrids_as_percent_of_its_mean": 6}, "atoms_in_HSE06": {"orbital_that_takes_the_carrier": "By Löwdin's projections at x = 0.5 and one k-point, which can make like atoms differ, it has 49% on C1 (mostly p), 8% on Zr6 (mostly d), 8% on Zr2 (mostly d) and 7% on O1 (mostly p), and 1% on the half of the atoms that is furthest from the defect.", "bonds_and_near_distances_that_change_most_Å_from_-3_to_-4": ["Zr6–C1 3.089 → 2.410", "O12–Zr6 2.295 → 2.849", "Zr6–O13 2.184 → 2.502", "Zr6–O11 2.056 → 2.260", "Zr1–O10 2.409 → 2.591", "Zr3–C1 2.370 → 2.546"], "columns": "atom | place at x = 0, in Å from the defect's middle | move to x = 1, in Å | moments at x = 0 and 1, in μB | Bader charges likewise", "nearest_atoms": ["C1 | 0.54 0.73 -0.63 | 0.08 0.22 -0.10 | 0.53 0.00 | -1.39 -1.78", "O1 | -0.50 -0.79 0.63 | -0.02 0.02 0.06 | 0.10 0.00 | -1.28 -1.34", "Zr1 | -1.55 1.03 -0.33 | 0.07 -0.03 0.00 | 0.01 0.00 | 2.51 2.48", "Zr2 | 1.03 -1.42 -0.71 | -0.06 0.14 0.03 | 0.10 0.00 | 2.57 2.56", "Zr3 | 0.67 0.68 1.74 | 0.03 0.04 0.07 | 0.01 0.00 | 2.58 2.60", "O2 | -0.55 -0.55 2.97 | 0.01 0.05 0.04 | 0.00 0.00 | -1.31 -1.31", "Zr4 | -2.01 -1.76 2.27 | 0.03 0.04 0.00 | 0.02 0.00 | 2.72 2.72", "O3 | -2.99 -0.38 0.94 | 0.00 0.00 0.00 | 0.00 0.00 | -1.38 -1.38", "O4 | -1.03 1.80 1.58 | 0.03 0.02 0.00 | 0.00 0.00 | -1.34 -1.35", "O5 | 1.88 2.40 0.76 | 0.06 0.04 0.07 | 0.03 0.00 | -1.38 -1.38", "O6 | -0.75 2.92 -0.95 | -0.29 0.05 0.02 | 0.03 0.00 | -1.32 -1.32", "O7 | -0.57 -2.71 -1.14 | -0.01 0.06 0.02 | 0.00 0.00 | -1.33 -1.33", "O8 | 2.37 -0.44 1.00 | -0.04 0.03 0.00 | 0.00 0.00 | -1.39 -1.40", "O9 | 2.27 2.26 -1.95 | 0.11 0.03 -0.07 | 0.04 0.00 | -1.39 -1.37", "Zr5 | 1.48 0.68 -3.20 | -0.01 0.04 0.03 | 0.04 0.00 | 2.68 2.65", "Zr6 | 1.10 3.77 -0.71 | -0.18 -0.43 -0.10 | 0.02 0.00 | 2.72 2.60", "O10 | -2.92 2.17 -1.95 | -0.12 0.02 -0.07 | 0.00 0.00 | -1.40 -1.38", "O11 | -0.03 5.33 0.00 | 0.01 -0.11 0.02 | 0.00 0.00 | -1.34 -1.35", "O12 | 2.27 4.86 0.94 | 0.12 0.07 0.11 | 0.00 0.00 | -1.39 -1.37", "O13 | 2.69 4.90 -1.70 | 0.00 -0.03 -0.02 | 0.00 0.00 | -1.40 -1.40"]}, "curves_in_HSE06": {"columns": "x | Q in u½Å | the cell's energy in eV above its own minimum, of C_i(-3) | of C_i(-4). Brackets mark a point that the curve leaves out, as one charge's electrons are changing their state there or before it, and a dash one that wasn't obtained.", "points": ["-0.89 | -5.25 | 2.638 | (4.333)", "-0.69 | -4.09 | 1.436 | (3.080)", "-0.49 | -2.88 | 0.636 | 2.146", "-0.30 | -1.77 | 0.214 | 1.546", "0.00 | 0.00 | 0.000 | 0.937", "0.25 | 1.47 | 0.104 | 0.586", "0.50 | 2.94 | 0.363 | 0.299", "0.75 | 4.42 | 0.736 | 0.087", "1.00 | 5.89 | 1.216 | 0.000", "1.33 | 7.84 | (2.007) | 0.221", "1.53 | 8.98 | – | 0.650", "1.72 | 10.15 | – | 1.465", "1.90 | 11.19 | – | 2.675"]}, "host_crystal": {"primitive_cell_Å": ["5.1534 0.0000 -0.0098", "0.0000 5.2249 0.0000", "-0.8617 0.0000 5.2606"], "supercell_matrix": [[-1, -2, -1], [1, -2, 1], [-2, 1, 1]], "nearest_image_Å": 12.5, "means_over_directions_in_r²SCAN": {"optical_permittivity": 4.86, "static_permittivity": 20.1, "mean_longitudinal_optical_phonon_meV": 87}, "masses_of_one_band_and_valley_in_HSE06": {"electron": {"density_of_states": 3.1, "harmonic_mean": 1.4}, "hole": {"density_of_states": 3.3, "harmonic_mean": 2.6}}}, "notes_on_the_results": {"notes_with_values_in_HSE06_unless_they_name_another_method": ["C_i(-3) is never the lowest charge (a negative U), by at least 0.99 eV: -2 and -4 are equal at 4.89 eV from the valence band's edge.", "This C_i(-4) lies 0.34 eV above the lowest that was found at that charge, and so is metastable. The level between the two charges' lowest states is at 3.90 eV from the valence band's edge.", "The search for starts, in HSE06 or r²SCAN, met a state well under its own lowest C_i(-4), at this charge or another, in which the host had rearranged further or another defect had formed. That state wasn't taken as a start."]}, "run_times": ["HSE06 relaxation and search for lower electronic states in our DFT code, 4 runs (145 atoms): 23 to 32 s each on one H100.", "HSE06 in our DFT code: both charges' relaxations, the points of both curves, and the searches for lower electronic states (145 atoms): 166 s on one H100.", "HSE06 relaxation of the perfect supercell, and band edges in the primitive cell, in our DFT code (144 atoms): 16 s on one H200.", "HSE06 electron–phonon couplings with the band edges in our DFT code (145 atoms): 123 s on one H100.", "DD-r²SCAN in our DFT code: both charges' relaxations, the points of both curves, and the searches for lower electronic states (145 atoms): 214 s on one H100.", "DD-r²SCAN relaxation of the perfect supercell, and band edges in the primitive cell, in our DFT code (144 atoms): 24 s on one H200.", "HISS in our DFT code: both charges' relaxations, the points of both curves, and the searches for lower electronic states (145 atoms): 227 s on one H100.", "HISS relaxation of the perfect supercell, and band edges in the primitive cell, in our DFT code (144 atoms): 33 s on one H200.", "r²SCAN in our DFT code: both charges' relaxations, the points of both curves, and the searches for lower electronic states (145 atoms): 769 s on 32 vCPUs (AMD EPYC 9755).", "r²SCAN relaxation of the perfect supercell, and band edges in the primitive cell, in our DFT code (144 atoms): 12 s on 32 vCPUs (AMD EPYC)."]}